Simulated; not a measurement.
{"property": "XPS core-level shifts at a defect", "host": "zinc-blende GaAs", "formula": "GaAs", "space_group": "F-43m", "defect": "As on a site of Ga next to Cu on a site of Ga", "symbol": "As_Ga–Cu_Ga(0)", "charge": 0, "series": ["Core-level shifts of Cu in zinc-blende GaAs", "Core-level shifts of the host's atoms around a guest on a site of Ga next to As on a site of Ga in zinc-blende GaAs"], "method": "Every value is calculated by DFT, and not measured, in the plane-wave PAW program VASP 6.6.1. The cell has 216 sites, on a lattice from r²SCAN in our DFT code, with one mean-value k-point, a cutoff of 410 eV, a finer grid for the density than usual and the PAW files As_GW, Cu and Ga_GW. The start is the lowest state of this charge in an earlier search of many sites, shapes and spins, in r²SCAN and HSE06. Its relaxation is in the meta-GGA r²SCAN, as a closed shell. That state's bonds, charges and core levels are used to choose at most three atoms, within 5.5 Å of the defect. On that structure, r²SCAN, the screened hybrid HSE06 and the GGA PBEsol give each one's binding energy as the difference of two total energies (ΔSCF), without and with a whole core hole. Its electron leaves the cell, the valence electrons relax, and the atoms and the other core electrons are held. The hole has no spin, and there is no spin–orbit coupling. Such an energy holds a constant of the PAW file, so only its shift is given, from a reference in the same supercell. Our own code aligns each cell with the perfect one by its far atoms' core levels, and takes out the potential of a charged defect's images, as Kumagai and Oba's point charges (Phys. Rev. B 89, 195205) in the crystal's calculated static permittivity. Bader charges are from critic2, with the smooth valence density summed in the whole density's basins, so they can differ from all-electron ones. The warm-ups start from neutral atoms' density, which in a charged cell draws a harmless warning from VASP's mixer (BRMIX).", "definitions": "A positive shift is to a higher binding energy. It's that between two peaks of one sample, with one Fermi level, in the limit of few defects. A defect that moves the Fermi level also moves all the peaks together, which isn't counted. A charged defect's own potential is counted, with no screening by free carriers or by a nearby defect of the other sign. The initial-state part is from the Kohn–Sham core level in the ground state, and the screening part is the rest, which is negative where the electrons screen the hole better than at the reference. The final state is the one that an SCF with a closed shell reached, and there are no satellites, widths or intensities. Few atoms lie beside a dilute defect, so a shift doesn't show that its peak could be seen. A small v is a vacancy.", "lab_check": "This method missed its lab check, whose mark was a mean miss of 25%. On 36 shifts of a host's atom with one or two known bonds changed, r²SCAN's mean miss was 0.63 eV, or 56% of the measured shifts' mean size (59% in HSE06 and 52% in PBEsol). Of the 34 that were measured at 0.3 eV or more, it gave 33 the right sign and 1 almost no shift, but it gave the smaller shift of Si–H in silicon the wrong sign. All are lines of O, C, Si, Ge or As, so no metal's line was checked, and none was measured at a lone defect in a bulk crystal. They are of the same bond at a surface, at an interface or in a film, where its strain, screening and charge differ. Our shift was too large in 13 of the 14 where our defect was charged (mostly O–H), and too small in 15 of the 22 where it was neutral. On 6 shifts between two forms of a guest, mostly in heavily doped or implanted samples, r²SCAN's mean miss was 2.55 eV (89%), with every sign right. Most of that miss is from two shifts in SiO₂ between forms of opposite charge, which it made about 2.5 times too large.", "known_error": "In our tests in r²SCAN, a cell about twice as large moved 35 shifts at 16 charged defects by a mean 0.02 eV (1.5% of their mean size) and at most 0.08, and 12 shifts at 6 neutral ones by a mean 0.04 eV (6%) and at most 0.15, at a deep defect in silicon. A cutoff of 600 eV with harder PAW files for the light elements moved 20 shifts by a mean 0.01 eV (0.7%). Like atoms' core levels in the perfect cells differ by up to 0.04 eV, and mostly by under 0.01, so a shift of under 0.1 eV means little. Searching 61 defects again, with three times the random moves, found a lower state at 7 of their 183 stable charges (4%).", "notes": ["With one k-point, atoms that should be alike beside a deep defect in silicon can differ in their places and shifts, and the most shifted of them is the one given. This host's narrow gap probably gives it the same error.", "This PAW file for As freezes the shallow 3d shell that holds the hole, which can put its shifts off, above all beside O or F. "], "lines": [{"line": "Cu 2p", "atom": "Cu2", "which": "the defect's own Cu", "neighbours_in_r²SCAN": "4 As at 2.32 to 2.36 Å", "Bader_charge_in_r²SCAN_e": 0.19, "against": "the line of Cu_Ga(-2) in the same crystal", "shift_eV": {"r²SCAN": 0.71, "HSE06": 0.69, "PBEsol": 0.66}, "agreement_between_methods": "The three methods agree on the sign. They span 0.05 eV, or 7% of their mean size.", "parts_in_r²SCAN_eV": {"initial_state": 0.87, "screening": -0.16}, "alignment_and_images_included_in_r²SCAN_eV": 0.34, "reference_sites_in_r²SCAN": [{"neighbours": "4 As at 2.35 to 2.36 Å", "Bader_charge_e": 0.18}]}, {"line": "As 3d", "atom": "As1", "which": "part of the defect itself, on no site of As's own or sharing one", "neighbours_in_r²SCAN": "4 As at 2.49 to 2.50 Å", "Bader_charge_in_r²SCAN_e": 0.07, "against": "the line of As in the perfect crystal", "note": "With the hole the lowest empty level lies only 0.07 eV in r²SCAN above the highest filled one, at this k-point, and the far atoms feel only part of the charge that they do of a hole in the perfect crystal (68% in r²SCAN). So some charge may have fallen towards that hole, or another final state may lie close by, and this shift is less sure.", "shift_eV": {"r²SCAN": 1.74, "HSE06": 1.84}, "no_value": {"PBEsol": "With the core hole, a level was partly filled."}, "agreement_between_methods": "The two methods agree on the sign. They span 0.10 eV, or 6% of their mean size.", "parts_in_r²SCAN_eV": {"initial_state": 2.01, "screening": -0.27}, "alignment_and_images_included_in_r²SCAN_eV": -0.01, "reference_sites_in_r²SCAN": [{"neighbours": "4 Ga at 2.45 Å", "Bader_charge_e": -0.67}]}, {"line": "As 3d", "atom": "As4", "which": "of the As at and around the defect, the one with the largest negative initial-state shift, which is on or near a site of its own, 2.4 Å from the nearest part of the defect", "neighbours_in_r²SCAN": "1 Cu at 2.36 Å and 3 Ga at 2.41 to 2.42 Å", "Bader_charge_in_r²SCAN_e": -0.59, "against": "the line of As in the perfect crystal", "shift_eV": {"r²SCAN": -0.49, "HSE06": -0.52, "PBEsol": -0.43}, "agreement_between_methods": "The three methods agree on the sign. They span 0.09 eV, or 19% of their mean size.", "parts_in_r²SCAN_eV": {"initial_state": -0.5, "screening": 0.01}, "alignment_and_images_included_in_r²SCAN_eV": -0.01, "reference_sites_in_r²SCAN": [{"neighbours": "4 Ga at 2.45 Å", "Bader_charge_e": -0.67}]}], "structure_in_r²SCAN": {"shape": "One As lies on a 4-fold site of Ga, with 4 As at 2.49 to 2.50 Å. One Cu lies on a 4-fold site of Ga, with 4 As at 2.32 to 2.36 Å. Those two atoms are 3.98 Å apart.", "largest_force_eV_per_Å": 0.03, "triplet_above_the_closed_shell_at_this_structure_and_k_point_eV": 0.71, "nearest_and_most_shifted_atoms": {"columns": "atom, x, y and z (Å from the defect's middle), Bader charge (e), and initial-state shift (eV; As 3d, Cu 2p and Ga 2p) from its own site in the perfect crystal, or for one of the defect's own atoms from its reference. The initial-state shifts of Ga are rough here, with the d shell frozen, which has moved them by up to 0.6 eV, or more than their size", "rows": ["As1 1.405 0.040 1.406 +0.07 +2.01", "Cu2 -1.405 -0.039 -1.406 +0.19 +0.87", "As3 -0.090 1.356 -0.090 -0.33 +0.39", "As4 -0.054 -1.378 -2.800 -0.59 -0.50", "As5 -2.800 -1.377 -0.053 -0.59 -0.50", "As6 -2.752 1.355 -2.751 -0.57 -0.40", "As7 2.832 -1.444 -0.001 -0.44 +0.75", "As8 -0.001 -1.444 2.832 -0.44 +0.75", "As9 2.884 1.409 2.885 -0.46 +0.73", "Ga10 1.330 -2.845 -1.490 +0.65 -0.03", "Ga11 -1.491 -2.845 1.330 +0.65 -0.03", "Ga12 1.441 2.806 -1.383 +0.65 +0.00", "Ga13 -1.384 2.806 1.441 +0.65 +0.00", "Ga14 -4.193 0.014 -4.192 +0.66 -0.17", "Ga15 -1.366 -2.837 -4.223 +0.66 -0.24", "Ga16 -4.223 -2.837 -1.365 +0.66 -0.24"]}, "references": {"Cu_Ga(-2)": "One Cu lies on a 4-fold site of Ga, with 4 As at 2.35 to 2.36 Å."}, "primitive_cell_Å": ["2.8340 -2.8341 0.0000", "-2.8340 0.0000 -2.8340", "2.8340 2.8341 0.0000"], "supercell_matrix": [[3, 6, 3], [3, 0, 3], [3, 0, -3]], "nearest_image_Å": 17}, "run_times": ["r²SCAN relaxation in VASP, with core levels and a triplet's single point, 2 runs (216 atoms): 1,778 to 2,757 s each on 16 vCPUs (AMD EPYC).", "r²SCAN relaxation of the perfect cell in VASP, with core levels (216 atoms): 655 s on 16 vCPUs (AMD EPYC).", "r²SCAN single point in VASP, and its Bader charges in critic2, 3 runs (216 atoms): 976 to 1,359 s each on 16 vCPUs (AMD EPYC).", "r²SCAN single points without a core hole and with each, in VASP, from a semilocal warm-up, 3 runs (216 atoms): 1,392 to 3,728 s each on 16 vCPUs (AMD EPYC).", "HSE06 single point without a core hole, in VASP, from a semilocal warm-up, 3 runs (216 atoms): 1,531 to 3,442 s each on 16 vCPUs (AMD EPYC).", "HSE06 single point with a core hole, in VASP, from a semilocal warm-up, 5 runs (216 atoms): 1,321 to 3,745 s each on 16 vCPUs (AMD EPYC, Intel Xeon).", "PBEsol single points without a core hole and with each, in VASP, from a semilocal warm-up, 3 runs (216 atoms): 564 to 1,096 s each on 16 vCPUs (AMD EPYC, Intel Xeon).", "PBEsol single point without a core hole, in VASP, from a semilocal warm-up (216 atoms): 140 s on 16 vCPUs (Intel Xeon)."]}